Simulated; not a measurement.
{"material": "amorphous Sc₀.₇Mg₀.₃O₁.₃₅ on monolayer WS₂", "family": "amorphous insulators on monolayer channels", "design": {"channel": "WS2", "host": "Sc", "guest": "Mg", "share": 0.3, "nitrogen": 0}, "what": "one cell of amorphous Sc₀.₇Mg₀.₃O₁.₃₅", "formula": "Mg14Sc34O65", "method": "Quenched from the melt with the learned potential PET-MAD, which also gave the vibrations, and relaxed with its cell in r²SCAN (our DFT code). The gap with vibrations is from one snapshot, so its difference from the gap at rest is noisy. A gap is at Γ. It passes over one filled level for every 20 anions, and up to as many empty ones that are spread over fewer than ten atoms. Our DFT code is version 0.2.0, and VASP is version 6.6.1, in our patched build r10. PET-MAD gives forces in two ways, as the gradient of its energy and by a quicker direct prediction, which needn't agree with it. This cell was quenched with the gradient, and the glasses in the method's own check against measurements with the direct forces. The optical permittivity is from r²SCAN in VASP.", "check_against_measurements": {"summary": "This method failed its check, against 20 barriers for holes by photoemission on MoS₂ and WS₂ of one or more layers. A change of insulator was 1.31 eV off (root mean square), where 0.5 was allowed and predicting no change gives 1.28. The values were 1.0 eV off, and the worst, one each of TiO₂ and ZnO, 2.5 eV. Three changes of channel on silica were 0.95 eV off, against 0.57. Six conduction edges by internal photoemission were from 0.4 eV too low to 1.4 eV too high. These figures are from before hydrogen was tethered to the anions in the melt. The channel's gap, which the barrier for electrons subtracts, is unchecked, as are the density, the permittivity and the bonds.", "properties": {}}, "caveats": ["By our own rule, a cell is partly crystallised if its cations' strongest Bragg peak is over half a perfect crystal's. Glassy ones have 0.15 to 0.4 of it, and some lie between.", "The hybrid's gaps of these glasses can miss those of real films by about 2 eV either way. Silica's is 9.9 eV against a measured 8.9 (Afanas'ev and Stesmans, 2000)."], "quench_ps": 14.4, "partly_crystallised": false, "density_g_cm3": 3.491, "optical_permittivity_zz": 3.883, "gap_ev": {"r2scan": 4.466, "hse06": 5.556, "dielectric_dependent_pbe0": 6.367, "dielectric_dependent_pbe0_with_vibrations": 6.066}, "cations": {"Mg": {"anions_around": 4.714, "median_bond_angstrom": 2.014}, "Sc": {"anions_around": 5.735, "median_bond_angstrom": 2.103}}, "largest_force_left_ev_angstrom": 0.031, "structure_from_learned_potential": {"lattice_angstrom": [[11.178, 0.0, 0.0], [0.0, 11.178, 0.0], [0.0, 0.0, 11.178]], "sites_fractional": [["Sc", 0.949, 0.8488, 0.2851], ["Mg", 0.177, 0.778, 0.156], ["Mg", 0.9298, 0.2118, 0.6366], ["Mg", 0.2131, 0.1802, 0.1569], ["Sc", 0.9785, 0.3272, 0.1067], ["O", 0.4438, 0.5775, 0.7035], ["O", 0.8545, 0.9971, 0.2266], ["O", 0.6217, 0.1758, 0.901], ["Sc", 0.2991, 0.0103, 0.9325], ["Sc", 0.516, 0.7187, 0.7903], ["O", 0.5116, 0.8147, 0.6316], ["O", 0.9277, 0.8097, 0.7689], ["Sc", 0.0315, 0.1553, 0.8873], ["O", 0.1946, 0.6043, 0.1127], ["O", 0.0146, 0.4827, 0.4233], ["O", 0.8819, 0.773, 0.4748], ["O", 0.6938, 0.6856, 0.8062], ["O", 0.4715, 0.5545, 0.2255], ["O", 0.6035, 0.7832, 0.4111], ["Mg", 0.7456, 0.6863, 0.3969], ["O", 0.6314, 0.4386, 0.8012], ["Sc", 0.5192, 0.6624, 0.5227], ["Mg", 0.9975, 0.4452, 0.7078], ["Mg", 0.8995, 0.994, 0.0562], ["Sc", 0.2324, 0.7992, 0.4308], ["O", 0.6956, 0.6103, 0.5606], ["Sc", 0.3318, 0.4789, 0.1432], ["O", 0.3397, 0.299, 0.1184], ["O", 0.745, 0.5339, 0.3033], ["Mg", 0.2742, 0.3026, 0.9512], ["O", 0.0796, 0.2485, 0.2435], ["Sc", 0.5907, 0.0106, 0.9867], ["Sc", 0.3791, 0.1022, 0.4315], ["O", 0.4965, 0.2444, 0.3719], ["O", 0.9059, 0.6146, 0.9743], ["O", 0.8387, 0.2735, 0.2347], ["O", 0.0871, 0.7188, 0.3358], ["Sc", 0.8404, 0.971, 0.793], ["O", 0.6424, 0.0953, 0.1448], ["Sc", 0.8648, 0.4069, 0.351], ["O", 0.9252, 0.1685, 0.0349], ["Sc", 0.7456, 0.5437, 0.9075], ["O", 0.2381, 0.448, 0.3009], ["Sc", 0.6777, 0.4358, 0.6096], ["Sc", 0.1429, 0.5314, 0.9415], ["O", 0.2721, 0.961, 0.5093], ["O", 0.0087, 0.8312, 0.1148], ["O", 0.1383, 0.751, 0.5956], ["O", 0.0961, 0.3609, 0.9771], ["Sc", 0.2331, 0.325, 0.6707], ["Sc", 0.5445, 0.6862, 0.1182], ["O", 0.7168, 0.347, 0.4465], ["O", 0.3311, 0.7727, 0.7688], ["O", 0.165, 0.4947, 0.7609], ["O", 0.3229, 0.4775, 0.9525], ["O", 0.5137, 0.9974, 0.3465], ["Sc", 0.1348, 0.3358, 0.4102], ["Sc", 0.3646, 0.9288, 0.6779], ["O", 0.4662, 0.6892, 0.9622], ["O", 0.3366, 0.6671, 0.4935], ["O", 0.6291, 0.2492, 0.6519], ["O", 0.5609, 0.8673, 0.1347], ["O", 0.8394, 0.3684, 0.6782], ["O", 0.3041, 0.8136, 0.273], ["O", 0.8635, 0.1514, 0.789], ["Sc", 0.6777, 0.9496, 0.2578], ["Sc", 0.3979, 0.9392, 0.1969], ["O", 0.28, 0.8741, 0.0439], ["Mg", 0.874, 0.9494, 0.5187], ["Sc", 0.745, 0.2843, 0.8178], ["Sc", 0.1127, 0.0694, 0.5175], ["O", 0.7573, 0.9466, 0.9504], ["O", 0.228, 0.447, 0.5458], ["O", 0.5129, 0.4858, 0.4698], ["O", 0.9906, 0.2208, 0.468], ["O", 0.2235, 0.9963, 0.7622], ["O", 0.194, 0.1451, 0.981], ["Mg", 0.9398, 0.1357, 0.3091], ["Sc", 0.5896, 0.43, 0.3159], ["Sc", 0.4761, 0.1964, 0.1878], ["Sc", 0.7301, 0.2459, 0.0928], ["O", 0.7924, 0.7648, 0.2413], ["O", 0.0014, 0.9754, 0.902], ["O", 0.9553, 0.4879, 0.1941], ["Sc", 0.6331, 0.1908, 0.4785], ["O", 0.681, 0.5929, 0.0624], ["O", 0.8022, 0.3688, 0.9706], ["O", 0.5918, 0.3323, 0.1611], ["O", 0.1345, 0.7087, 0.8923], ["O", 0.2388, 0.2098, 0.5117], ["O", 0.9904, 0.0175, 0.6349], ["Sc", 0.262, 0.628, 0.6692], ["Mg", 0.3003, 0.738, 0.9384], ["Mg", 0.1018, 0.5554, 0.2638], ["Sc", 0.6035, 0.9252, 0.522], ["O", 0.3735, 0.2865, 0.7901], ["O", 0.0211, 0.9822, 0.3927], ["O", 0.7339, 0.0418, 0.4415], ["O", 0.0744, 0.2685, 0.7248], ["O", 0.9322, 0.5952, 0.6526], ["O", 0.3136, 0.0934, 0.2663], ["Mg", 0.454, 0.4514, 0.8286], ["Mg", 0.3439, 0.5022, 0.4281], ["O", 0.7467, 0.9066, 0.6426], ["O", 0.4891, 0.068, 0.5866], ["Mg", 0.0869, 0.8841, 0.7274], ["Sc", 0.8329, 0.6144, 0.1498], ["Sc", 0.9816, 0.774, 0.9384], ["Sc", 0.5081, 0.1624, 0.7556], ["Sc", 0.8031, 0.7223, 0.6685], ["Sc", 0.0126, 0.651, 0.5088], ["O", 0.464, 0.9964, 0.8296], ["O", 0.4258, 0.0672, 0.0585]]}, "structure_after_r2scan": {"lattice_angstrom": [[11.233, 0.159, -0.13], [0.159, 11.136, 0.141], [-0.13, 0.141, 11.067]], "sites_fractional": [["Sc", 0.9501, 0.8473, 0.2915], ["Mg", 0.1775, 0.7825, 0.1512], ["Mg", 0.9253, 0.2131, 0.634], ["Mg", 0.2102, 0.1879, 0.1515], ["Sc", 0.9719, 0.3317, 0.0998], ["O", 0.4475, 0.5738, 0.7003], ["O", 0.8563, 0.9986, 0.2322], ["O", 0.6223, 0.1735, 0.9002], ["Sc", 0.3022, 0.0128, 0.9297], ["Sc", 0.5164, 0.7129, 0.7879], ["O", 0.5106, 0.8138, 0.628], ["O", 0.9253, 0.8089, 0.7695], ["Sc", 0.0324, 0.1459, 0.8844], ["O", 0.1921, 0.6089, 0.1095], ["O", 0.0164, 0.4783, 0.4315], ["O", 0.881, 0.7735, 0.476], ["O", 0.6949, 0.6851, 0.8078], ["O", 0.4709, 0.5567, 0.2234], ["O", 0.6048, 0.7883, 0.4055], ["Mg", 0.7464, 0.6854, 0.3988], ["O", 0.632, 0.4403, 0.8052], ["Sc", 0.5181, 0.6681, 0.5144], ["Mg", 0.9929, 0.4396, 0.7102], ["Mg", 0.9028, 0.9924, 0.0599], ["Sc", 0.2232, 0.8046, 0.4311], ["O", 0.6937, 0.6132, 0.5618], ["Sc", 0.3309, 0.4817, 0.1405], ["O", 0.3391, 0.3018, 0.1148], ["O", 0.7472, 0.5331, 0.3072], ["Mg", 0.2703, 0.3099, 0.9474], ["O", 0.0809, 0.2516, 0.2445], ["Sc", 0.5925, 0.0059, 0.9884], ["Sc", 0.3744, 0.1051, 0.4295], ["O", 0.4904, 0.2483, 0.3712], ["O", 0.9122, 0.6101, 0.9777], ["O", 0.8394, 0.2738, 0.2331], ["O", 0.0851, 0.7144, 0.3393], ["Sc", 0.8411, 0.9722, 0.7904], ["O", 0.6426, 0.0934, 0.1447], ["Sc", 0.8688, 0.3978, 0.3581], ["O", 0.9394, 0.1636, 0.039], ["Sc", 0.7505, 0.5413, 0.9098], ["O", 0.2401, 0.4468, 0.2995], ["Sc", 0.6684, 0.4384, 0.6069], ["Sc", 0.1372, 0.5395, 0.9363], ["O", 0.2745, 0.9623, 0.5098], ["O", 0.0066, 0.8325, 0.118], ["O", 0.1378, 0.7472, 0.5962], ["O", 0.0964, 0.3714, 0.981], ["Sc", 0.2309, 0.325, 0.6715], ["Sc", 0.549, 0.6858, 0.1179], ["O", 0.7163, 0.3422, 0.4465], ["O", 0.3314, 0.7693, 0.7637], ["O", 0.1614, 0.4929, 0.7576], ["O", 0.3202, 0.4862, 0.9481], ["O", 0.5116, 0.0025, 0.3427], ["Sc", 0.1361, 0.3339, 0.4062], ["Sc", 0.3647, 0.9287, 0.677], ["O", 0.4686, 0.6866, 0.9616], ["O", 0.3361, 0.6684, 0.4876], ["O", 0.624, 0.2525, 0.6536], ["O", 0.5618, 0.8669, 0.1347], ["O", 0.8342, 0.3697, 0.6775], ["O", 0.2962, 0.8212, 0.2743], ["O", 0.8631, 0.1522, 0.7903], ["Sc", 0.6795, 0.9474, 0.2615], ["Sc", 0.3972, 0.9397, 0.1979], ["O", 0.2839, 0.8728, 0.0396], ["Mg", 0.873, 0.9499, 0.5201], ["Sc", 0.7426, 0.2838, 0.8171], ["Sc", 0.1133, 0.0671, 0.5327], ["O", 0.7623, 0.9445, 0.9529], ["O", 0.2401, 0.4509, 0.548], ["O", 0.5193, 0.4876, 0.469], ["O", 0.9871, 0.2236, 0.465], ["O", 0.2189, 0.996, 0.7565], ["O", 0.1966, 0.1495, 0.9745], ["Mg", 0.9476, 0.1352, 0.306], ["Sc", 0.5942, 0.4306, 0.3126], ["Sc", 0.4755, 0.1944, 0.1873], ["Sc", 0.7276, 0.2432, 0.0957], ["O", 0.7938, 0.7663, 0.2429], ["O", 0.0024, 0.9697, 0.9037], ["O", 0.956, 0.4851, 0.2012], ["Sc", 0.6281, 0.1914, 0.48], ["O", 0.6859, 0.5907, 0.064], ["O", 0.8068, 0.3637, 0.9739], ["O", 0.59, 0.3311, 0.1599], ["O", 0.1313, 0.721, 0.8859], ["O", 0.2361, 0.2093, 0.5147], ["O", 0.9823, 0.0201, 0.639], ["Sc", 0.2671, 0.6193, 0.6614], ["Mg", 0.3011, 0.7348, 0.9355], ["Mg", 0.1026, 0.5564, 0.2618], ["Sc", 0.6013, 0.9274, 0.521], ["O", 0.3731, 0.2886, 0.7919], ["O", 0.0308, 0.9757, 0.4012], ["O", 0.729, 0.0411, 0.4396], ["O", 0.0722, 0.2668, 0.7219], ["O", 0.9314, 0.5947, 0.6574], ["O", 0.3112, 0.095, 0.262], ["Mg", 0.4558, 0.4499, 0.8322], ["Mg", 0.349, 0.501, 0.4253], ["O", 0.7443, 0.9083, 0.6425], ["O", 0.4899, 0.0703, 0.5849], ["Mg", 0.0949, 0.8629, 0.7408], ["Sc", 0.8353, 0.6147, 0.155], ["Sc", 0.9752, 0.7756, 0.9422], ["Sc", 0.507, 0.1631, 0.7551], ["Sc", 0.8018, 0.7229, 0.6698], ["Sc", 0.0131, 0.6468, 0.513], ["O", 0.4633, 0.9957, 0.8285], ["O", 0.4272, 0.0674, 0.0567]]}, "run_times": ["r²SCAN and HSE06 on the channel in our DFT code, 2 runs (3 to 12 atoms): 22 to 28 s each on 16 vCPUs (AMD EPYC, Intel Xeon).", "melt and quench of the film with PET-MAD, 16 runs (139 atoms): 885 to 2,662 s each on 4 vCPUs (AMD EPYC, Intel Xeon).", "relaxation of the sheet on the film with PET-MAD and D3, 16 runs (175 atoms): 467 to 805 s each on 4 vCPUs (AMD EPYC).", "r²SCAN+rVV10 relaxation of the stack in our DFT code, 16 runs (175 atoms): 71 to 154 s each on 16 vCPUs (AMD EPYC, Intel Xeon).", "melt, quench and vibrations of the glass with PET-MAD, on its energy's gradient, 6 runs (113 atoms): 3,272 to 5,153 s each on 4 vCPUs (AMD EPYC, Intel Xeon).", "r²SCAN relaxation of the glass in our DFT code, 6 runs (113 atoms): 91 to 219 s each on 16 vCPUs (AMD EPYC).", "levels of the glass in our DFT code, once with HSE06 and twice with dielectric-dependent PBE0, 6 runs (113 atoms): 243 to 772 s each on 16 vCPUs (AMD EPYC, Intel Xeon)."]}